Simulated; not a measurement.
{"formula": "RbP4N7", "space_group": "Pnma", "property": "orbital make-up of the electronic states", "method": {"name": "r²SCAN, with Löwdin's projections of the states", "program": "our DFT code", "known_error": "In our tests on 61 crystals, our DFT code and VASP agreed within 0.05 eV on a centre and 1 point on a share nine times in ten, but another choice of orbitals often changes a share by 10 to 60% of itself, and typically moves a centre by 0.1 eV, or by 0.3 for an early metal's d and 0.7 for a metal's p."}, "notes": ["Our DFT code projects the states on free atoms' orbitals, made orthogonal by Löwdin's method, and our own script averages over energy, so counts and shares are approximate.", "A shell's centre is the mean energy of the middle 80% of its filled states, over all its element's atoms, and its marks are the means around their 10% and 90% points. Its count includes its share of the bonds, so a formally empty shell has one too.", "Energies are from the valence-band top, and states are counted down to −12 eV, or −17 for Rb 4p. A shell may have gaps between its marks, so its centre is a mean and needn't be a level. Weight in a distant band can pull a mark far out, and the centre too.", "The shares of the highest filled and the lowest empty state are means over any states that are degenerate with them. Those within 0.3 eV can differ, since a flatter band nearby can outweigh that state.", "These states are calculated without spin–orbit coupling, which would split Rb 4p.", "The remaining notes are on the crystal's structure and ground state.", "The gap in r²SCAN is typically 20 to 30% too narrow, by our tests."], "caution": "Some of these results are doubtful; see the notes after them.", "values": {"filled_shells": {"Rb 4p": {"electrons_per_atom": 6.0, "centre_eV": -9.29, "lower_mark_eV": -9.5, "upper_mark_eV": -8.6}, "P 3p": {"electrons_per_atom": 1.5, "centre_eV": -7.3, "lower_mark_eV": -10.2, "upper_mark_eV": -3.0}, "N 2p": {"electrons_per_atom": 4.3, "centre_eV": -3.88, "lower_mark_eV": -9.0, "upper_mark_eV": -0.9}}, "shares_within_0.3_eV_of_the_valence_band_top_percent": {"N 2p": 94, "P 3p": 1, "the rest": 5}, "shares_within_0.3_eV_of_the_conduction_band_bottom_percent": {"P 3p": 43, "N 2p": 12, "the rest": 45}, "shares_of_the_highest_filled_state_percent": {"N 2p": 95, "P 3p": 1, "the rest": 4}, "shares_of_the_lowest_empty_state_percent": {"P 3p": 44, "N 2p": 11, "the rest": 45}}, "structure": {"cell": {"a": 9.913, "b": 12.34, "c": 4.695}, "sites": [["Rb", "4c", 0.1476, 0.25, 0.2273], ["P", "8d", 0.0885, 0.6301, 0.2143], ["P", "8d", 0.1567, 0.4999, 0.7217], ["N", "4c", 0.3714, 0.25, 0.7967], ["N", "8d", 0.0601, 0.1005, 0.6802], ["N", "8d", 0.1137, 0.6059, 0.8842], ["N", "8d", 0.2004, 0.5439, 0.3863]], "relaxed_in": "r²SCAN", "starting_structure": "a calculated one from the Materials Project"}, "ground_state": {"method": "r²SCAN", "program": "our DFT code", "energy_above_hull_meV_per_atom": 0, "magnetic_order": "none"}, "notes_on_the_results": {"notes": ["What a shell has below the lowest energy that is counted, as in the 2s bands of N, O and F, is left out, so its count can be short. That limit may run through a band here, so the marks and centres of P 3p may depend on it.", "The highest energy at which Rb 4p holds most of the states is −9.06 eV, with no empty range between that and the next filled states.", "The rest of the states lies in shells that aren't named, such as most elements' outer s, or in no orbital, as between the atoms. At the conduction-band bottom it is so large that the named shells are a poor description. Most metals' empty p shells aren't projected on, so their neighbours' counts and shares take in part of that weight.", "The remaining notes are on the crystal's structure and ground state.", "Learned potentials relaxed some other structures of this formula and put them higher, and DFT didn't calculate them, so one may still be lower."]}, "run_times": {"this_property": ["Our DFT code, r²SCAN single point with density of states (48 atoms, 54 k-points, 360-point k-mesh for the density of states): 92 s on 16 vCPUs (AMD EPYC)."]}}